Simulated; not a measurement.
{"formula": "Y5Co2In4", "space_group": "Pbam", "property": "electric field gradients and quadrupole couplings", "method": {"name": "r²SCAN", "program": "dft", "known_error": "In our tests on 74 crystals, none a known magnet or with a U, 83 quadrupole couplings lay typically 10% from the measured ones, but small ones can be far off, and in four salts with nearly degenerate d orbitals Fe's Mössbauer splittings were mostly 1.6 to 3 times too large."}, "notes": ["The gradients are for atoms at rest. Vzz is the tensor's principal value of largest size. A coupling is the size of eQVzz/h, for the isotope's tabulated quadrupole moment Q (Stone, IAEA, INDC(NDS)-0833, 2021). A site's number counts its element's sites in the structure's order.", "Spin–orbit coupling is left out, which can move the gradients at and beside In. In our tests it moved some heavy elements' by next to nothing, and Bi's in Bi₂Se₃ by over half.", "The remaining notes are on the crystal's structure and ground state.", "r²SCAN puts the magnetic metals Cr, Fe and Co too low in energy beside many of their compounds, so one that has been made can seem unstable, most of all where that element is among its competing phases.", "r²SCAN can give a metal moments that are too large, or that the real one lacks, and can choose the wrong order."], "caution": "Some of these results are doubtful; see the notes after them.", "values": {"sites": {"Y1": {"Vzz_1e21_V_per_m2": 2.46, "asymmetry": 0.4}, "Y2": {"Vzz_1e21_V_per_m2": 2.18, "asymmetry": 0.18}, "Y3": {"Vzz_1e21_V_per_m2": 6.08, "asymmetry": 0.03}, "Co": {"Vzz_1e21_V_per_m2": 6.68, "asymmetry": 0.76, "isotope": "59Co", "quadrupole_coupling_size_MHz": 67.8, "highest_NQR_line_MHz": 13.6}, "In1": {"Vzz_1e21_V_per_m2": -11.2, "asymmetry": 0.53, "Vzz_axis": "towards a neighbouring Co", "isotope": "115In", "quadrupole_coupling_size_MHz": 209, "highest_NQR_line_MHz": 34.0}, "In2": {"Vzz_1e21_V_per_m2": -11.9, "asymmetry": 0.19, "Vzz_axis": "towards a neighbouring Co", "isotope": "115In", "quadrupole_coupling_size_MHz": 222, "highest_NQR_line_MHz": 37.0}}}, "structure": {"cell": {"a": 7.973, "b": 18.033, "c": 3.603}, "sites": [["Y", "2a", 0, 0, 0], ["Y", "4g", 0.1165, 0.4128, 0], ["Y", "4g", 0.2431, 0.2198, 0], ["Co", "4h", 0.0216, 0.3028, 0.5], ["In", "4h", 0.076, 0.8473, 0.5], ["In", "4h", 0.2057, 0.5697, 0.5]], "relaxed_in": "r²SCAN", "starting_structure": "a guess, made by putting other elements into another crystal's structure, and relaxing or resizing it with learned potentials"}, "ground_state": {"method": "r²SCAN", "program": "dft", "energy_above_hull_meV_per_atom": 24, "magnetic_order": "antiferromagnetic"}, "notes_on_the_results": {"notes": ["By Löwdin's projections, In1's p orbital along the axis of Vzz holds 0.94 electrons, and the two across it 0.77 each on average; In2's p orbital along the axis of Vzz holds 0.92 electrons, and the two across it 0.76 each on average. These counts move charge from anions to cations, so they compare only between sites with like neighbours, and to about 0.03 electron. In our tests an imbalance of under 0.2 electron followed the gradient poorly.", "At Y1, Y2, Y3 and Co, a coarser mesh of k-points may change the gradient by up to a quarter, or by 0.04 × 10²¹ V/m² where it is small.", "The gradients are those of the magnetic state, whose order, uneven filling of the orbitals or slight distortion can give a site a gradient or an asymmetry that the structure's symmetry forbids. Where it makes a site's atoms differ, the largest is given. Vzz runs from −11.9 to −11.0 at In2, from +2.00 to +2.18 at Y2 and from −2.03 to +6.68 at Co. An NQR line leaves out the hyperfine field of that order, which would split it.", "The remaining notes are on the crystal's structure and ground state.", "In its magnetic order, a distortion shifts atoms by up to 0.03 Å, which is averaged out in the structure that is given."]}, "run_times": {"this_property": ["r²SCAN single point with electric field gradients, 2 runs (44 atoms, spin-polarised): 6.4 min (56 k-points) and 12 min (126 k-points) on 16 vCPUs (AMD EPYC).", "r²SCAN single point (44 atoms, 80 k-points, spin-polarised): 12 min on 16 vCPUs (Intel Xeon).", "Together these used 7.9 vCPU-hours."]}}